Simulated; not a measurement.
{"formula": "Ca3Y3MgTe8", "space_group": "R-3m", "property": "relaxed structure and formation energy", "method": {"name": "r²SCAN+rVV10", "program": "dft"}, "notes": ["A learned potential took the relaxation's first steps, and DFT finished it. No distortion of lower symmetry was looked for, except any that an order of spins or orbitals brings, so the crystal may be unstable against one.", "The values with spin–orbit coupling rest on a further run, with no atom moved. All the others leave it out.", "The hull is built from a list of measured and predicted phases of these elements, in the same method. Most of those were relaxed by a learned potential and then loosely by DFT, which in a few left the potential's cell as it was.", "In our tests the cohesive energies of 22 transition metals missed by 0.4 eV per atom on average, and a compound carries its elements' errors in proportion.", "The states at the Fermi level are averaged over about 0.1 eV.", "A label such as Te1 counts that element's sites, in the structure's order.", "Our list of phases has no other structure of this formula, so none was compared."], "values": {"formation_energy_eV_per_atom": -1.653, "energy_above_hull_meV_per_atom": 40, "cohesive_energy_eV_per_atom": 4.42, "band_gap_eV": 0.0, "states_at_fermi_level_per_eV_per_atom": 0.23, "unenhanced_sommerfeld_coefficient_mJ_per_K2_per_mol_of_atoms": 0.54, "density_g_per_cm3": 4.98, "volume_Å3_per_atom": 31.81, "magnetic_order": "none", "formation_energy_with_spin_orbit_eV_per_atom": -1.643, "band_gap_with_spin_orbit_eV": 0.0, "states_at_fermi_level_with_spin_orbit_per_eV_per_atom": 0.23, "dimensions_of_bonding": 3, "is_polar": false, "nearest_neighbours_Å": {"Mg–Te": 3.03, "Y–Te": 3.07, "Ca–Te": 3.12}, "neighbours": {"Ca": "6 Te (2 at 3.12 and 4 at 3.14 Å) [CaTe₆ octahedron, angles 87 to 93°]", "Y": "6 Te (4 at 3.07 and 2 at 3.08 Å) [YTe₆ octahedron]", "Mg": "6 Te at 3.03 Å [MgTe₆ octahedron]", "Te1": "3 Y at 3.08 Å and 3 Ca at 3.12 Å", "Te2": "1 Mg at 3.03 Å, 2 Y at 3.07 Å and 2 Ca at 3.14 Å"}, "lowest_mixture_of_other_formulas": [{"formula": "Y3Te4", "space_group": "C2/m", "share_of_atoms": 0.467, "formation_energy_eV_per_atom": -1.682, "structure_is_by_analogy": true}, {"formula": "CaTe", "space_group": "Fm-3m", "share_of_atoms": 0.4, "formation_energy_eV_per_atom": -1.927, "structure_is_from": "the Materials Project"}, {"formula": "MgTe", "space_group": "P6_3mc", "share_of_atoms": 0.133, "formation_energy_eV_per_atom": -1.029, "structure_is_from": "the Materials Project"}], "energy_above_that_mixture_meV_per_atom": 40}, "structure": {"cell": {"a": 8.713, "c": 21.767}, "sites": [["Ca", "9d", 0.5, 0, 0.5], ["Y", "9e", 0.5, 0, 0], ["Mg", "3a", 0, 0, 0], ["Te", "6c", 0, 0, 0.2516], ["Te", "18h", 0.1645, 0.8355, 0.0796]], "relaxed_in": "r²SCAN+rVV10", "before_relaxation": {"source": "a calculated one from the Alexandria database", "space_group": "R-3m", "cell": {"a": 8.77, "c": 21.975}, "sites": [["Ca", "9d", 0.5, 0, 0.5], ["Y", "9e", 0.5, 0, 0], ["Mg", "3a", 0, 0, 0], ["Te", "6c", 0, 0, 0.2518], ["Te", "18h", 0.1642, 0.8358, 0.0791]]}}, "notes_on_the_results": {"notes": ["Through its 6 Te, Ca shares edges with 4 Ca, 4 Y and 2 Mg, and corners with 6 Y. Through its 6 Te, Y shares edges with 4 Ca, 4 Y and 2 Mg, and corners with 6 Ca. Through its 6 Te, Mg shares edges with 6 Ca and 6 Y.", "The formation energy is relative to fcc Ca, hcp Y (ferromagnetic in r²SCAN+rVV10, unlike the real metal; the moments lower that metal by about 40 meV per Y atom), hcp Mg and trigonal Te.", "No lower state came from starting with parallel spins.", "Its Fermi level lies about 0.5 eV above a gap of about 1.1 eV, with 1 electron between them for every 15 atoms."], "on_the_method": {"known_error": "On compounds with a large volume per atom in our tests, it missed measured formation enthalpies by 0.06 eV per atom and volumes by 1.7% on average. Its competing phases and elements may have used any of our builds. Put on one zero, their energies agreed within 0.13 meV per atom in nine of ten, but about one magnetic run in fifty ended in another state."}}, "run_times": {"relaxation_and_ground_state": ["The learned potential PET-MAD, first guess at the structure, which DFT may not use (15 atoms): 10 s on 4 vCPUs (Intel Xeon).", "r²SCAN+rVV10 single point, 2 runs (15 atoms): 17 s (4×4×4 k-mesh, light settings) and 40 s (3×3×3 k-mesh, spin-polarised) on 4 vCPUs (Intel Xeon).", "r²SCAN+rVV10 single point, 3 runs (15 atoms): from 6 s (4×4×4 k-mesh, spin-polarised, light settings) to 22 s (6×6×6 k-mesh) on 16 vCPUs, summing to 42 s.", "r²SCAN+rVV10 relaxation (15 atoms, 108 k-points, 5 steps): 39 s on 16 vCPUs (Intel Xeon).", "r²SCAN+rVV10 single point with band energies (15 atoms, 98 k-points, bands at 60 k-points): 30 s on 16 vCPUs (Intel Xeon).", "r²SCAN+rVV10 single point with density of states (15 atoms, 50 k-points, 400-point k-mesh for the density of states): 28 s on 16 vCPUs (Intel Xeon).", "r²SCAN+rVV10+SOC single point with density of states (15 atoms, 50 k-points, 400-point k-mesh for the density of states): 66 s on 16 vCPUs (Intel Xeon).", "Together these used 59 vCPU-minutes."]}}